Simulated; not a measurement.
{"formula": "FeNi3", "space_group": "P6_3/mmc", "property": "surface energy and work function", "of": {"face": "(0 0 0 1)", "termination": "FeNi3, with FeNi3 at 2.02 Å beneath it as cut"}, "method": {"name": "r²SCAN on a slab", "program": "dft", "known_error": "In our r²SCAN tests on four faces of Fe and Ni, work functions were 0.25 to 1.0 eV too low, and Fe's mean surface energy matched measurement; other magnets' are untested."}, "notes": ["The slab was started in the crystal's magnetic order, and no other was tried at the face.", "The surface stress is rough: in our test on one face of a metal, it went from 0.8 to 1.9 N/m with the mesh and the thickness.", "The moments are sizes, for each element's outermost atoms, however deep those lie. Each is within a sphere whose radius is about 0.4 of its atom's shortest bond, so a change in that bond at the face changes the value by that alone.", "The cut breaks 28.0 Fe–Ni (2.49 Å) and 28.0 Ni–Ni (2.47 Å) bonds per nm², for the two new faces together.", "The slab is bare and stoichiometric. A learned potential (PET-OMat) chose its cut and starting positions, from which r²SCAN relaxed it. A reconstruction may have been missed, and no other thickness was tried.", "The remaining notes are on the crystal's structure and ground state.", "r²SCAN puts the magnetic metals Cr, Fe and Co too low in energy beside many of their compounds, so one that has been made can seem unstable, most of all where that element is among its competing phases.", "r²SCAN can give a metal moments that are too large, or that the real one lacks, and can choose the wrong order."], "structure": {"cell": {"a": 4.977, "c": 4.04}, "sites": [["Fe", "2c", "1/3", "2/3", 0.25], ["Ni", "6h", 0.8352, 0.6704, 0.25]], "relaxed_in": "r²SCAN", "starting_structure": "a calculated one from the Alexandria database", "slab": {"atoms": 24, "thickness_A": 12.1, "surface_cell": {"a": 4.98, "b": 4.98, "gamma": 120.0}}}, "values": {"surface_energy_J_per_m2": 2.2, "work_function_eV": 5.08, "tensile_surface_stress_averaged_over_directions_N_per_m": 2.4, "outer_atoms_move_out_from_slab_middle_A": {"Fe": -0.04, "Ni": -0.03}, "moment_within_spheres_of_topmost_atoms_μB": {"Fe": 3.22, "Ni": 0.83}, "their_moment_within_spheres_in_the_crystal_μB": {"Fe": 3.17, "Ni": 0.81}}, "ground_state": {"method": "r²SCAN", "program": "dft", "energy_above_hull_meV_per_atom": 21, "magnetic_order": "ferromagnetic"}, "notes_on_the_results": {"notes": ["The remaining notes are on the crystal's structure and ground state.", "The crystal lies 21 meV per atom above another structure of this formula, a measured one (COD 9013941) in space group Pm-3m."]}, "run_times": {"this_property": ["The learned potential PET-OMat, first guess at the structure, which DFT may not use (8 atoms): 9 s on 4 vCPUs (AMD EPYC).", "The learned potential PET-OMat, screening and relaxations of candidate slabs, 3 runs (at most 96 atoms): from 46 s (1 face) to 71 s (12 faces) on 16 vCPUs, summing to 2.8 min.", "r²SCAN relaxation in a fixed cell, 5 runs (spin-polarised, cell with vacuum, 4 steps): from 42 s (24 atoms, 64 k-points) to 3.0 min (32 atoms, 64 k-points) on 16 vCPUs (Intel Xeon), summing to 10 min.", "r²SCAN single point, 8 runs (spin-polarised): from 10 s (8 atoms, 2,057 k-points) to 2.1 min (32 atoms, 121 k-points, cell with vacuum) on 16 vCPUs, summing to 8.4 min.", "Together these used 5.7 vCPU-hours.", "These runs were for 5 cuts of its faces together."]}}